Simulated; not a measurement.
{"formula": "La8RuRh3", "space_group": "C222", "property": "Bader charges", "method": {"name": "r²SCAN, with Bader's analysis of the density", "program": "our DFT code", "known_error": "In our tests on over 100 crystals, our DFT code's and VASP's mean charges of an element differed by 0.01 e in the median, and by about 0.3 e at most, in perchlorates, where our DFT code's match a calculation with all the electrons."}, "notes": ["Sites are numbered by element in the order of the structure's list, and are given only where an element's atoms differ by 0.05 e or more.", "A Bader charge is not an oxidation state: in a salt it's usually smaller, and in an alloy it also counts how the atoms share the space.", "Our own script averages the atoms' charges, and gives any maximum of the density on a bond between two like atoms of a non-metal or metalloid to those atoms.", "Electrons between the atoms, as in an electride, count as an atom's unless the density has a maximum there."], "structure": {"cell": {"a": 8.063, "b": 11.92, "c": 8.261}, "sites": [["La", "4g", 0, 0.2352, 0], ["La", "4h", 0, 0.2381, 0.5], ["La", "8l", 0.2429, 0.0082, 0.246], ["Ru", "2a", 0, 0, 0], ["Rh", "2d", 0, 0, 0.5], ["Rh", "4k", 0.25, 0.25, 0.2557]], "relaxed_in": "r²SCAN", "starting_structure": "a calculated one from the Alexandria database"}, "values": {"mean_charges_e": {"La": 0.91, "Ru": -1.82, "Rh": -1.83}, "charges_of_unlike_sites_e": {"Rh1": -1.77, "Rh2": -1.85}, "mean_basin_volumes_Å3": {"La": 33.7, "Ru": 30.5, "Rh": 32.4}}, "ground_state": {"method": "r²SCAN", "program": "our DFT code", "energy_above_hull_meV_per_atom": 32, "magnetic_order": "none"}, "run_times": {"this_property": ["Our DFT code, r²SCAN single point with Bader charges (12 atoms, 240 k-points): 23 s on 16 vCPUs (AMD EPYC)."]}}